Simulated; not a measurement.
{"formula": "TlAgSnBr6", "space_group": "P-31c", "property": "orbital make-up of the electronic states", "method": {"name": "r²SCAN+rVV10, with Löwdin's projections of the states", "program": "our DFT code", "known_error": "In our tests on 61 crystals, our DFT code and VASP agreed within 0.05 eV on a centre and 1 point on a share nine times in ten, but another choice of orbitals often changes a share by 10 to 60% of itself, and typically moves a centre by 0.1 eV, or by 0.3 for an early metal's d and 0.7 for a metal's p."}, "notes": ["Our DFT code projects the states on free atoms' orbitals, made orthogonal by Löwdin's method, and our own script averages over energy, so counts and shares are approximate.", "A shell's centre is the mean energy of the middle 80% of its filled states, over all its element's atoms, and its marks are the means around their 10% and 90% points. Its count includes its share of the bonds, so a formally empty shell has one too.", "Energies are from the valence-band top, and states are counted down to −12 eV, or −17 for Tl 6s, Tl 6p, Sn 5s, Sn 5p and Br 4p. A shell may have gaps between its marks, so its centre is a mean and needn't be a level. Weight in a distant band can pull a mark far out, and the centre too.", "The shares of the highest filled and the lowest empty state are means over any states that are degenerate with them. Those within 0.3 eV can differ, since a flatter band nearby can outweigh that state.", "The rest of the states lies in shells that aren't named, such as most elements' outer s, or in no orbital, as between the atoms. Most metals' empty p shells aren't projected on, so their neighbours' counts and shares take in part of that weight.", "These states are calculated without spin–orbit coupling, which would split Br 4p, Sn 5p and Tl 6p.", "The remaining notes are on the crystal's structure and ground state.", "r²SCAN+rVV10 puts Cu's and Ag's filled d levels too high, so such a compound's gap is typically 1 to 2 eV too narrow, and can close."], "structure": {"cell": {"a": 7.139, "c": 13.594}, "sites": [["Tl", "2b", 0, 0, 0], ["Ag", "2c", "1/3", "2/3", 0.25], ["Sn", "2d", "2/3", "1/3", 0.25], ["Br", "12i", 0.0231, 0.3799, 0.6368]], "relaxed_in": "r²SCAN+rVV10", "starting_structure": "a calculated one from the Alexandria database"}, "values": {"filled_shells": {"Tl 6s": {"electrons_per_atom": 2.0, "centre_eV": -3.87, "lower_mark_eV": -5.3, "upper_mark_eV": -0.8}, "Tl 6p": {"electrons_per_atom": 0.8, "centre_eV": null, "lower_mark_eV": null, "upper_mark_eV": -1.3}, "Ag 4d": {"electrons_per_atom": 9.9, "centre_eV": -2.14, "lower_mark_eV": -3.4, "upper_mark_eV": -0.5}, "Sn 5s": {"electrons_per_atom": 1.2, "centre_eV": -8.28, "lower_mark_eV": -15.4, "upper_mark_eV": -7.0}, "Sn 5p": {"electrons_per_atom": 1.9, "centre_eV": null, "lower_mark_eV": null, "upper_mark_eV": -3.3}, "Br 4p": {"electrons_per_atom": 5.3, "centre_eV": -2.41, "lower_mark_eV": -4.4, "upper_mark_eV": -0.9}}, "shares_within_0.3_eV_of_the_valence_band_top_percent": {"Br 4p": 61, "Ag 4d": 31, "Tl 6s": 6, "Tl 6p": 1, "the rest": 1}, "shares_within_0.3_eV_of_the_conduction_band_bottom_percent": {"Br 4p": 53, "Sn 5s": 35, "Tl 6p": 5, "Ag 4d": 1, "Tl 6s": 1, "the rest": 5}, "shares_of_the_highest_filled_state_percent": {"Br 4p": 63, "Ag 4d": 25, "Tl 6s": 12, "the rest": 1}, "shares_of_the_lowest_empty_state_percent": {"Br 4p": 51, "Sn 5s": 34, "Tl 6p": 9, "Ag 4d": 1, "the rest": 5}}, "ground_state": {"method": "r²SCAN+rVV10", "program": "our DFT code", "energy_above_hull_meV_per_atom": 55, "magnetic_order": "none"}, "notes_on_the_results": {"notes": ["Part of Tl 6p lies far down, among the s bands, which pull its lower mark down to −14.9 eV, and can pull its centre too, which comes out at −5.04 eV, so neither is given as a value.", "Part of Sn 5p lies far down, among the s bands, which pull its lower mark down to −14.8 eV, and can pull its centre too, which comes out at −6.72 eV, so neither is given as a value."]}, "run_times": {"this_property": ["Our DFT code, r²SCAN+rVV10 single point with density of states (18 atoms, 48 k-points, 324-point k-mesh for the density of states): 38 s on 16 vCPUs (Intel Xeon)."]}}